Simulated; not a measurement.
{"material": "amorphous Zn₄₉Ge₂₂Hf₁₇Sn₁₂ oxide", "nominal_atomic_percent": {"Ge": 8.76, "Hf": 6.77, "O": 60.16, "Sn": 4.78, "Zn": 19.52}, "how_its_cells_were_made": "The learned potential PET-MAD-S 1.6 cooled 6 melts of about 102 atoms (starting temperature 3100 to 3700 K) at 68 to 81 K/ps, with its pressure corrected to DFT's, to 45% of their starting temperature, and then to 300 K in a few ps. VASP, in r²SCAN+rVV10 without spin, then relaxed each glass's atoms and volume at 0 K. Springs kept the hot anions from pairing. So fast a quench leaves more disorder than a real glass has, and the composition may really crystallise or unmix.", "cell": "Number 4 of 6. One cell's values scatter about the glass's.", "atoms_in_the_cell": {"Ge": 9, "Hf": 7, "O": 62, "Sn": 5, "Zn": 20}, "structure": {"method": "A learned potential's quench, last relaxed in r²SCAN+rVV10 by our DFT code.", "cubic_cell_side_angstrom": 10.698, "positions_angstrom": {"Ge": [[2.27, 1.01, 8.95], [5.62, 1.51, 5.46], [4.95, 3.0, 8.36], [6.11, 8.8, 5.91], [5.33, 7.63, 9.82], [5.46, 9.14, 2.74], [1.15, 5.11, 4.67], [1.52, 2.03, 1.04], [9.35, 5.17, 7.81]], "Hf": [[9.81, 1.07, 2.82], [1.26, 2.25, 5.64], [10.65, 9.52, 0.67], [8.65, 8.77, 3.17], [8.4, 6.17, 5.1], [6.11, 5.93, 2.52], [3.14, 6.83, 6.99]], "O": [[0.72, 1.53, 3.86], [0.31, 7.8, 9.82], [9.7, 5.33, 0.89], [6.96, 9.09, 1.82], [2.85, 1.04, 5.2], [3.38, 10.66, 7.9], [9.46, 7.88, 4.72], [1.18, 1.37, 7.54], [9.64, 7.86, 1.57], [4.25, 10.31, 2.31], [6.16, 4.3, 8.16], [5.13, 10.56, 5.66], [4.92, 6.85, 8.33], [8.76, 0.78, 8.32], [8.84, 9.03, 10.18], [4.43, 4.87, 2.82], [6.51, 9.01, 4.2], [1.18, 10.36, 9.72], [8.63, 10.67, 4.19], [3.03, 2.64, 1.66], [5.41, 2.29, 3.86], [7.79, 6.78, 3.19], [0.57, 4.11, 6.02], [8.25, 3.21, 10.0], [9.76, 6.55, 6.84], [1.69, 6.55, 5.53], [1.5, 0.34, 1.52], [2.03, 5.11, 0.3], [3.19, 2.82, 8.4], [8.48, 2.66, 3.28], [7.23, 9.68, 6.95], [6.1, 6.43, 0.22], [7.29, 1.67, 5.89], [4.24, 5.47, 6.06], [6.49, 1.25, 0.77], [7.0, 4.34, 1.55], [1.31, 2.3, 10.01], [8.27, 5.85, 9.11], [2.42, 9.21, 4.29], [2.24, 6.05, 8.57], [2.48, 3.78, 4.48], [1.92, 8.58, 7.04], [9.33, 0.43, 0.93], [6.51, 4.97, 4.38], [5.09, 3.5, 10.21], [3.58, 0.66, 10.28], [0.02, 2.77, 1.58], [10.48, 4.05, 8.63], [4.83, 2.83, 6.33], [9.94, 9.47, 6.97], [5.83, 1.47, 8.45], [10.05, 5.23, 3.96], [1.67, 5.93, 3.02], [6.12, 9.18, 9.64], [3.73, 8.11, 10.4], [1.76, 8.29, 1.32], [4.7, 7.54, 2.69], [9.89, 1.88, 6.02], [6.92, 7.18, 6.11], [4.43, 8.33, 6.23], [10.41, 9.78, 2.75], [8.32, 4.53, 6.48]], "Sn": [[3.13, 9.95, 6.03], [4.55, 4.08, 4.65], [6.83, 4.59, 10.14], [8.72, 0.25, 6.23], [2.02, 6.99, 10.4]], "Zn": [[7.51, 10.25, 0.4], [5.99, 5.77, 7.0], [4.63, 1.94, 0.63], [2.76, 4.56, 1.99], [0.6, 9.21, 8.34], [9.0, 4.28, 2.36], [10.03, 3.7, 10.6], [6.75, 2.42, 2.32], [9.18, 7.01, 10.48], [8.42, 9.3, 8.42], [2.62, 7.71, 3.11], [8.49, 3.07, 5.22], [10.66, 6.38, 2.25], [7.45, 1.59, 9.51], [2.3, 0.24, 3.38], [3.09, 9.81, 0.73], [10.14, 2.1, 8.14], [2.0, 4.17, 9.19], [0.24, 7.95, 5.98], [4.96, 10.53, 8.97]]}}, "density": {"method": "The volume that VASP's r²SCAN+rVV10 gave after the learned potential's quench.", "known_error": "It was 4% from the measured density (root mean square) in 45 oxide glasses and dense films.", "g_per_cm3": 6.51}, "thermal_conductivity": {"method": "Calculated by the harmonic theory of Allen and Feldman, in r²SCAN+rVV10 without spin, by our plane-wave PAW DFT code. That relaxed the cell's atoms again at its volume, to 0.003 eV/Å, and found its force constants by perturbation theory, at 500 eV and Γ. They were interpolated to 4×4×4 wavevectors, with the long-ranged forces of the Born charges. A mode's diffusivity sums its couplings to the others by the heat flux, and we gave that sum's delta function a Gaussian's standard deviation of 1 meV, which is four spacings of the lower half of the modes. The modes have Bose–Einstein statistics, and the structure is frozen at every temperature. Anharmonicity, the long free paths of sound waves, any electrons' heat and a film's interfaces are left out.", "known_error": "It usually reads low, and it failed its check on films. For about 55 bulk oxide glasses at room temperature, it gave a median 0.8 of the measured value, and 0.65 to 1.1 for eight in ten. About a quarter of those were measured as diffusivities, which we multiplied by our own heat capacities. For 19 oxide and nitride films the median was 0.8 too, but that range was 0.5 to 1.6, and it predicted the changes between one laboratory's films no better than assuming none. In–Zn and In–Ga–Zn oxides read 0.45 to 0.75, and no oxide of Hf or Zr could be checked. Other temperatures are nearly unchecked, and the cold values can be much lower still, as Si₃N₄'s was at 100 K.", "at_300_k_w_per_m_k": 0.77, "along_x_y_and_z_at_300_k_w_per_m_k": [0.72, 0.785, 0.807], "by_temperature_w_per_m_k": {"100 K": 0.422, "150 K": 0.562, "200 K": 0.658, "250 K": 0.724, "300 K": 0.77, "400 K": 0.827, "500 K": 0.858, "600 K": 0.877}}, "dielectric_response": {"method": "Perturbation theory in r²SCAN+rVV10 by our DFT code, on a shifted 2×2×2 mesh, with the ions' part from the harmonic modes at Γ. One soft mode can dominate that part in a cell.", "known_error": "These weren't themselves checked against measurements. In 356 oxide cells both constants were a median 2% above those of a method in VASP, whose static constant erred by about 25% against measured oxides. That one was 1.6 to 1.8 times too high for five of nine films with much La or Zr, and only 0.4 to 0.6 of the four highest measured constants, those of Nb₂O₅, SrTa₂O₆, LaLuO₃ and a bismuth borate.", "electronic_dielectric_constant": 4.03, "static_dielectric_constant": 13.1, "mean_born_charges_e": {"Ge": 3.61, "Hf": 4.78, "O": -2.1, "Sn": 4.03, "Zn": 2.21}}, "run_times": ["r²SCAN+rVV10 relaxation, perturbation theory with a field and Allen–Feldman sums in our DFT code (103 atoms): 518 s on 16 vCPUs (AMD EPYC)."]}